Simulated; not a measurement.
{"formula": "C12H10Cl2HgN2", "space_group": "P-1", "property": "refractive index and optical absorption", "method": {"name": "r²SCAN+rVV10 by independent particles, moved to HSE06's gap, without excitons, local fields, phonons or spin–orbit coupling", "program": "dft", "known_error": "In our tests on three crystals of molecules or rare-gas atoms the refractive index was 6 to 9% too high, partly because their relaxed cells are denser than the measured ones."}, "notes": ["Local fields, which are strong in a molecule or a molecular ion, would lower the index most along its bonds, and can halve the birefringence. If p, d or f levels of Hg form a band edge, spin–orbit coupling mixes them, which can brighten a weak or forbidden transition, though not one that parity forbids, and can shrink the spread between polarisations.", "The onsets rest on HSE06's gap, which is too narrow in such crystals, and leave out excitons, which lower a real edge and so take back much of that error, or reverse it. In our two tests, that gap lay 0.3 and 0.4 eV above the measured edge of absorption.", "Coordinates of k are in the reciprocal axes of the conventional cell.", "The remaining notes are on the crystal's structure and ground state.", "In a crystal of molecules, the gap in r²SCAN+rVV10 was typically 35 to 45% narrower than by G₀W₀ in our tests."], "values": {"refractive_index_at_long_wavelengths": 1.95, "electronic_permittivity": 3.86, "refractive_index_at_589_nm": 2.07, "refractive_index_at_589_nm_by_polarisation": {"at 32° from a": 1.71, "at 15° from b": 2.01, "at 31° from c": 2.5}, "birefringence_at_long_wavelengths": 0.578, "birefringence_at_589_nm": 0.793, "abbe_number": 7.9, "onset_of_direct_absorption_at_1_per_μm_eV": 2.95, "onset_above_band_gap_eV": 0.05, "onset_of_direct_absorption_at_10_per_μm_eV": 3.17, "direct_absorption_at_589_nm_per_μm": 0, "efficiency_of_an_ideal_solar_cell_0.5_μm_thick_by_direct_absorption_percent": 5.0}, "structure": {"cell": {"a": 7.805, "b": 8.504, "c": 9.912, "alpha": 106.16, "beta": 102.5, "gamma": 99.5}, "sites": [["N", "2i", 0.1921, 0.234, 0.1122], ["N", "2i", 0.2925, 0.0145, 0.8946], ["H", "2i", 0.0624, 0.3748, 0.4157], ["H", "2i", 0.0938, 0.0921, 0.4304], ["H", "2i", 0.1279, 0.4571, 0.2067], ["H", "2i", 0.1829, 0.8992, 0.2294], ["H", "2i", 0.2545, 0.8417, 1.0057], ["H", "2i", 0.3137, 0.0822, 0.6595], ["H", "2i", 0.3502, 0.6977, 0.8624], ["H", "2i", 0.3601, 0.8915, 0.4368], ["H", "2i", 0.3963, 0.5137, 0.6447], ["H", "2i", 0.4033, 0.61, 0.4286], ["Hg", "2i", 0.2774, 0.3103, 0.9242], ["C", "2i", 0.1045, 0.2888, 0.3333], ["C", "2i", 0.1219, 0.1316, 0.3409], ["C", "2i", 0.1405, 0.3354, 0.2164], ["C", "2i", 0.1723, 0.025, 0.2305], ["C", "2i", 0.2073, 0.0806, 0.1175], ["C", "2i", 0.2553, 0.9678, 0.9992], ["C", "2i", 0.3289, 0.904, 0.7757], ["C", "2i", 0.3335, 0.9578, 0.6552], ["C", "2i", 0.3534, 0.7431, 0.7708], ["C", "2i", 0.3593, 0.8512, 0.531], ["C", "2i", 0.3809, 0.6385, 0.6469], ["C", "2i", 0.3839, 0.6919, 0.5266], ["Cl", "2i", 0.0729, 0.3206, 0.7045], ["Cl", "2i", 0.3971, 0.629, 0.12]], "relaxed_in": "r²SCAN+rVV10", "starting_structure": "a measured one from the Crystallography Open Database"}, "ground_state": {"method": "r²SCAN+rVV10", "program": "dft", "energy_above_hull_meV_per_atom": 258, "magnetic_order": "none"}, "notes_on_the_results": {"notes": ["Every transition is moved up by 0.67 eV, which makes the least direct gap 2.93 eV, as in HSE06. The band gap in HSE06 is 2.91 eV, and without phonons nothing is absorbed between the two.", "The transition across r²SCAN+rVV10's least direct gap, at the zone-boundary point k = (0.5, 0, 0), is forbidden or nearly so: its Kane energy 2|p|²/m is under 0.01 eV. The first transition at that point whose mean Kane energy is 1 eV or more lies 0.22 eV higher.", "Some polarisation reaches 1 per μm at 2.93 eV, and at 3.38 eV all of them do, a spread of 0.45 eV. The first polarisation lies at 34° from c and the last at 45° from b, 72° apart.", "Up to 10 eV, the mean ε₂, smoothed by 0.1 eV, has peaks of 5.9 at 3.4 eV, 4.4 at 5.9 eV, 1.2 at 7.7 eV and 2.4 at 9.9 eV.", "The mean indices, the absorption, its onsets and the efficiency are from n and k averaged over the three principal polarisations, whose permittivities are the eigenvalues of the complex tensor. The electronic permittivity is the mean of those eigenvalues in the static limit, and so needn't be the mean index squared.", "Sunlight (AM1.5G) offers 2.4 mA/cm² above the band gap of 2.91 eV, of which a film 500 nm thick on a mirror, with no reflection at its front, absorbs 2.1. With only the radiative loss of a perfect absorber with that gap, a film's efficiency would be 5.0%.", "The remaining notes are on the crystal's structure and ground state.", "Its volume ends 7% smaller than in the measured structure from which it began. The calculation leaves out thermal and zero-point expansion."]}, "run_times": {"this_property": ["HSE06 single point with band energies (54 atoms, 18 k-points, bands at 8 k-points): 53 s on 32 vCPUs (Intel Xeon).", "r²SCAN+rVV10 single point with independent-particle optics (54 atoms, 36 k-points, 241 bands, k·p interpolation between the k-points): 33 s on 16 vCPUs (AMD EPYC).", "r²SCAN+rVV10 single point with independent-particle optics (54 atoms, 36 k-points, 1 k-point for the optics, 72 empty bands): 37 s on 16 vCPUs (Intel Xeon).", "Together these used 47 vCPU-minutes."]}}